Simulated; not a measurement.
{"film": "amorphous In–Zn oxide (In:Zn = 5:1)", "defect": "an oxygen vacancy", "method": "Plane-wave PAW DFT in VASP 6.6.1, with the potentials In_d, Ga_d_GW, Zn, O and H, at 450 eV, in a periodic amorphous cell of about 72 metal atoms, made self-consistent at the one k-point (¼, ¼, ¼). Each run begins with a rough one in PBEsol, which in a charged cell gives a BRMIX warning, as it starts from neutral atoms. Every run is a single point at a structure that r²SCAN relaxed in our DFT code, in a cell that a learned potential had quenched. A defect's structure is a minimum from a search about one site. It needn't be the lowest there, nor its charge the stable one. The cell has one defect for about 100 O, and a uniform background cancels any charge. Its O are matched to the perfect film's by the least movement, which also names any vacant site, and a distance from the defect is from the nearest of that site and its H. r²SCAN and LAK are meta-GGAs, and HSE06 is a screened hybrid. A shift is a core electron's binding energy, as XPS sees it, less its element's mean in the perfect cell. An initial-state shift has no hole, and is that of the depth of r²SCAN's 1s level, for the metals too. A shift with the hole comes from the cost in total energy of taking an electron from one atom's O 1s, In 3d, Ga 2p or Zn 2p shell and out of the cell, while the valence electrons relax, without spin, and the atoms and the other core electrons are held. That cost less the 1s level's depth is set against its mean over eight O, or two atoms of that metal, drawn at random from the perfect cell, and the difference is added to the initial-state shift. A defect's cell is aligned with the perfect one on the levels of the half of the atoms that lie furthest from the defect. The atoms described are any hydroxyl's O, the nearest metal to any H on metal and, where electrons are trapped, the nearby metal or pair of metals whose spheres gain most s electrons in r²SCAN. Beside an H, those must also match the metals that hold the electrons in our DFT code. If that leaves no O or no metal, the most changed one is added, which is that within 4 Å whose 1s level the defect moves most, up or down. In, Ga and Zn count as bonded to O within 2.65, 2.35 and 2.5 Å, and to H within 2.45, 2.2 and 2.25, and H to O within 1.3.", "film's_making": "The film is modelled by 7 cubic, periodic and stoichiometric cells of 174 atoms, with no surface and no hydrogen of their own. A learned potential cooled each from a melt, at 30 K/ps from 1,900 to 700 K, at no pressure. Most compositions were cooled more slowly, but those like this one then tend to crystallise. 1 more of this film's cells was dropped for beginning to crystallise. r²SCAN relaxed the cells to zero pressure, though a cube keeps a shear stress of about 1 GPa, and aged them: it put a vacancy (neutral, and +2) or a proton at each O, or a hydride beside each metal atom, relaxed, undid that and relaxed again, and kept any form that was over 0.04 eV lower with no O–O or metal–metal bond. A wider search can still find lower ones. A sputtered or ALD film isn't made so, and its structure may differ.", "known_errors": "An initial-state shift can have the wrong sign beside a defect: in our first 450 or so defects, r²SCAN's hole added 0.4 to 1.0 eV at a hydroxyl, and took 0.3 to 1.0 eV from a metal with trapped electrons, 0.2 ± 0.1 from a hydride's metal and 0.1 ± 0.2 from an O beside a vacancy. Beside a charged defect that was alone, with no free carriers, the shifts would be roughly 0.2 eV higher for each positive charge and lower for each negative one, which can be 100% of them, and that isn't added. The few drawn atoms leave the zero of the shifts with a hole unsure by about 0.04 eV, or 8% of a shift of 0.5 eV. In five defects' cells, a cutoff of 600 eV or four k-points moved r²SCAN's shifts by at most 0.01 eV, or 2% of their mean size. Between gases, such shifts were within about 5% of those of PySCF with all electrons, though each metal had only two or three gases. No larger cell was tried, and no second code has repeated a film.", "lab_check": "Against hydroxyls' measured O 1s shifts in eight crystalline hydroxides and oxyhydroxides, r²SCAN's were 14% (0.16 eV) off on average, mostly too small, which passes our bar of 25%. LAK's and HSE06's were 12% off. In amorphous InGaZnO₄, ZnGa₂O₄ and ZnAl₂O₄, seven separations of O 1s from a metal's line, less the same in that metal's own oxide, were 92% (0.23 eV) off in r²SCAN, which misses that bar, though the sources themselves scatter by 0.1 to 0.3 eV. The shifts of metal–metal bonds in GaSe and InSe had the right sign and were 33% too small, but are too few for a test. No shift at a vacancy or a hydride was checked.", "series": "XPS shifts: oxygen vacancies in amorphous In–Zn oxide (In:Zn = 5:1)", "cell": {"name": "cell 6, site 101", "atoms_with_no_defect": "In60 Zn12 O102", "side_Å": 13.24, "film's_density_g/cm³": 6.63}, "charge": "+2", "metals_about_the_vacant_site_in_the_perfect_film": "In3", "atoms_within_4_Å_of_the_defect_or_described_below,_by_their_numbers_in_this_cell,_xyz_in_Å": "the vacant site: 0.00 0.00 0.00; In 48: -0.82 0.07 2.14; O 111: 1.07 -0.25 -2.03; In 50: -2.26 0.04 -0.76; In 37: 1.35 -1.84 -0.79; O 88: -1.67 1.62 0.69; O 94: 0.56 -1.51 2.17; O 77: -2.35 -0.99 1.03; O 127: -1.56 1.47 -2.18; O 78: -1.70 -1.30 -2.22; O 112: -0.10 -3.11 -0.21; In 53: -0.79 2.99 -0.82; O 136: 0.27 1.65 2.81; O 114: 1.40 2.86 -1.08; O 142: 3.19 -1.44 0.11; In 10: -0.53 -0.15 -3.47; In 43: 2.08 1.51 -2.66; In 17: -0.35 -3.47 1.85", "atoms": [{"line": "O 1s of atom 88", "is": "the most changed O within 4 Å", "neighbours_(and_how_many_O_each_metal_has)": "In at 2.22 Å (6 O), In at 2.22 Å (5 O), In at 2.25 Å (6 O), In at 2.29 Å (5 O)", "from_the_defect_Å": 2.43, "in_the_perfect_film": "In at 2.10 Å (6 O), In at 2.19 Å (6 O), In at 2.29 Å (6 O), In at 2.39 Å (6 O)", "moved_from_there_Å": 0.23, "initial-state_shift_in_r²SCAN_eV": 0.53, "of_which_the_change_from_the_perfect_film_eV": 0.6, "shift_with_the_hole_eV": {"r²SCAN": 0.32, "LAK": 0.34, "HSE06": 0.35}}, {"line": "In 3d of atom 37", "is": "the most changed metal within 4 Å", "neighbours": "O at 2.01, 2.04, 2.09 and 2.19 Å; nearest metal In at 3.25 Å", "from_the_defect_Å": 2.42, "in_the_perfect_film": "O at 2.07, 2.08, 2.10, 2.15 and 2.49 Å; nearest metal In at 3.46 Å", "moved_from_there_Å": 0.35, "initial-state_shift_in_r²SCAN_eV": 0.64, "of_which_the_change_from_the_perfect_film_eV": 0.74, "shift_with_the_hole_eV": {"r²SCAN": 0.52, "LAK": 0.52, "HSE06": 0.61}}], "other_atoms_within_4_Å": {"columns": "the atom (and its neighbours), its distance from the defect in Å, its initial-state shift in r²SCAN, and the change in that from the perfect film, in eV", "rows": ["In 48 (5 O, was 6 O) 2.29 0.20 0.56", "O 111 (In3) 2.31 0.20 0.44", "In 50 (5 O, was 6 O) 2.38 0.05 0.47", "O 94 (In3) 2.70 0.12 0.49", "O 77 (In2Zn, was In3Zn) 2.75 0.05 0.23", "O 127 (In4) 3.06 0.25 0.18", "O 78 (In3) 3.09 -0.07 0.17", "O 112 (In3) 3.12 0.10 0.40", "In 53 (6 O) 3.20 0.37 0.06", "O 136 (In3) 3.27 -0.04 0.19", "O 114 (In4) 3.36 0.46 0.02", "O 142 (In4) 3.50 0.77 0.21", "In 10 (5 O) 3.52 0.19 0.15", "In 43 (5 O) 3.70 0.39 0.07", "In 17 (5 O) 3.95 0.20 0.22"]}, "initial-state_shifts_in_r²SCAN_of_the_cell's_101_O": {"mean_change_from_the_perfect_film_of_the_10_within_4_Å_eV": 0.29, "greatest_eV": {"here": 0.85, "at_the_same_sites_in_the_perfect_film": 0.65}, "number_over_+0.8_eV": {"here": 1, "at_the_same_sites_in_the_perfect_film": 0}}, "rough_addition_to_the_shifts_beside_the_defect_if_it_were_alone,_with_no_background_or_free_carriers,_as_a_point_charge_in_the_film's_calculated_static_permittivity_eV": 0.33, "mean_seconds_for_one_hole_on_16_vCPUs,_with_the_last_two_starting_from_r²SCAN's_orbitals": {"the start in PBEsol": 212, "r²SCAN": 320, "LAK": 422, "HSE06": 2256}, "run_times": ["r²SCAN ground state, with core levels and field gradients, in VASP, 2 runs (173 to 174 atoms): 580 to 717 s each on 16 vCPUs (AMD EPYC).", "single points with a core hole in r²SCAN, then LAK, then HSE06, in VASP, 2 runs (173 atoms): 2,906 to 3,516 s each on 16 vCPUs (Intel Xeon).", "LAK ground state, with core levels and field gradients, in VASP (173 atoms): 1,986 s on 16 vCPUs (Intel Xeon).", "HSE06 ground state, with core levels and field gradients, in VASP (173 atoms): 3,282 s on 16 vCPUs (AMD EPYC)."]}